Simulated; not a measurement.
{"material": "amorphous Pb₄₀Bi₃₅Ga₂₅ oxide", "nominal_atomic_percent": {"Bi": 15.22, "Ga": 10.87, "O": 56.52, "Pb": 17.39}, "how_its_cells_were_made": "The learned potential PET-MAD-S 1.6 cooled 6 melts of about 100 atoms (starting temperature 3800 to 4300 K) at 84 to 96 K/ps, with its pressure corrected to DFT's, to 45% of their starting temperature, and then to 300 K in a few ps. VASP, in r²SCAN+rVV10 without spin, then relaxed each glass's atoms and volume at 0 K. Springs kept the hot anions from pairing. So fast a quench leaves more disorder than a real glass has, and the composition may really crystallise or unmix.", "cell": "Number 6 of 6. One cell's values scatter about the glass's.", "atoms_in_the_cell": {"Bi": 15, "Ga": 11, "O": 56, "Pb": 17}, "structure": {"method": "A learned potential's quench, last relaxed in r²SCAN+rVV10 by our DFT code.", "cubic_cell_side_angstrom": 12.215, "positions_angstrom": {"Bi": [[4.17, 5.54, 8.44], [3.06, 11.29, 10.91], [10.34, 3.58, 5.86], [9.84, 5.05, 2.44], [9.66, 6.39, 9.58], [9.35, 9.09, 0.88], [10.74, 1.24, 8.37], [9.96, 9.47, 7.82], [10.23, 9.15, 4.28], [6.43, 9.97, 3.15], [2.9, 9.53, 4.31], [5.62, 2.44, 1.94], [6.15, 8.84, 6.32], [11.95, 6.9, 0.08], [4.24, 0.63, 5.31]], "Ga": [[4.41, 5.0, 0.38], [9.16, 11.24, 10.23], [3.07, 7.54, 1.95], [4.72, 10.72, 8.43], [8.43, 6.75, 5.65], [0.6, 0.91, 10.96], [7.62, 4.85, 11.71], [11.35, 6.54, 6.71], [11.08, 2.19, 1.5], [12.09, 9.71, 10.89], [8.65, 1.8, 11.65]], "O": [[0.13, 1.88, 9.5], [2.34, 7.25, 3.66], [8.44, 3.45, 10.83], [3.77, 3.52, 1.31], [11.31, 7.5, 8.27], [7.54, 6.15, 10.39], [8.44, 5.67, 0.96], [9.07, 8.5, 5.96], [2.72, 6.92, 8.97], [0.81, 11.29, 11.11], [6.57, 3.81, 3.17], [8.62, 8.0, 8.7], [6.79, 11.73, 2.1], [11.46, 3.96, 1.45], [6.22, 1.2, 5.1], [10.03, 7.59, 11.23], [6.07, 4.22, 0.23], [8.34, 10.3, 11.59], [7.13, 8.78, 1.51], [11.37, 1.07, 3.02], [4.32, 11.15, 4.17], [5.44, 8.97, 8.33], [12.15, 1.15, 0.41], [3.0, 3.81, 8.69], [4.24, 8.38, 5.49], [2.33, 4.41, 4.22], [6.67, 6.79, 6.21], [9.68, 0.75, 10.51], [11.84, 7.62, 5.32], [3.7, 9.2, 2.41], [10.06, 11.04, 1.65], [10.9, 10.88, 5.28], [0.04, 4.94, 6.45], [1.84, 7.26, 0.64], [8.26, 3.05, 6.03], [2.93, 10.51, 8.92], [11.74, 9.05, 0.37], [9.27, 1.93, 1.15], [8.71, 6.67, 3.84], [11.48, 1.68, 6.31], [5.37, 11.48, 6.91], [7.08, 1.67, 8.43], [8.38, 10.28, 3.91], [10.73, 10.29, 9.84], [3.58, 5.37, 11.02], [4.1, 1.93, 3.5], [4.47, 6.51, 1.39], [3.2, 5.5, 6.58], [5.03, 11.82, 9.89], [2.49, 1.13, 10.86], [8.32, 10.76, 8.66], [6.99, 0.96, 11.62], [1.09, 8.51, 10.27], [10.98, 6.79, 1.96], [9.64, 5.7, 6.59], [10.1, 3.22, 8.02]], "Pb": [[1.89, 3.65, 6.47], [2.07, 3.59, 10.61], [2.19, 2.8, 2.72], [4.08, 5.93, 4.61], [6.96, 8.39, 10.15], [3.19, 7.71, 11.05], [0.14, 0.25, 4.92], [8.88, 0.27, 3.07], [5.59, 1.79, 10.06], [7.89, 3.74, 8.32], [6.79, 6.51, 2.43], [0.5, 5.99, 3.91], [1.53, 8.55, 8.1], [7.53, 0.21, 6.82], [6.24, 3.43, 5.3], [12.21, 11.44, 1.66], [6.29, 11.14, 0.02]]}}, "density": {"method": "The volume that VASP's r²SCAN+rVV10 gave after the learned potential's quench.", "known_error": "It was 4% from the measured density (root mean square) in 45 oxide glasses and dense films.", "g_per_cm3": 7.58}, "thermal_conductivity": {"method": "Calculated by the harmonic theory of Allen and Feldman, in r²SCAN+rVV10 without spin, by our plane-wave PAW DFT code. That relaxed the cell's atoms again at its volume, to 0.003 eV/Å, and found its force constants by perturbation theory, at 500 eV and Γ. They were interpolated to 4×4×4 wavevectors, with the long-ranged forces of the Born charges. A mode's diffusivity sums its couplings to the others by the heat flux, and we gave that sum's delta function a Gaussian's standard deviation of 0.74 meV, which is four spacings of the lower half of the modes. The modes have Bose–Einstein statistics, and the structure is frozen at every temperature. Anharmonicity, the long free paths of sound waves, any electrons' heat and a film's interfaces are left out.", "known_error": "It usually reads low, and it failed its check on films. For about 55 bulk oxide glasses at room temperature, it gave a median 0.8 of the measured value, and 0.65 to 1.1 for eight in ten. About a quarter of those were measured as diffusivities, which we multiplied by our own heat capacities. For 19 oxide and nitride films the median was 0.8 too, but that range was 0.5 to 1.6, and it predicted the changes between one laboratory's films no better than assuming none. In–Zn and In–Ga–Zn oxides read 0.45 to 0.75, and no oxide of Hf or Zr could be checked. Other temperatures are nearly unchecked, and the cold values can be much lower still, as Si₃N₄'s was at 100 K.", "at_300_k_w_per_m_k": 0.377, "along_x_y_and_z_at_300_k_w_per_m_k": [0.352, 0.385, 0.395], "by_temperature_w_per_m_k": {"100 K": 0.234, "150 K": 0.291, "200 K": 0.331, "250 K": 0.358, "300 K": 0.377, "400 K": 0.401, "500 K": 0.413, "600 K": 0.42}}, "dielectric_response": {"method": "Perturbation theory in r²SCAN+rVV10 by our DFT code, on a shifted 2×2×2 mesh, with the ions' part from the harmonic modes at Γ. One soft mode can dominate that part in a cell.", "known_error": "These weren't themselves checked against measurements. In 356 oxide cells both constants were a median 2% above those of a method in VASP, whose static constant erred by about 25% against measured oxides. That one was 1.6 to 1.8 times too high for five of nine films with much La or Zr, and only 0.4 to 0.6 of the four highest measured constants, those of Nb₂O₅, SrTa₂O₆, LaLuO₃ and a bismuth borate.", "electronic_dielectric_constant": 4.73, "static_dielectric_constant": 18.1, "mean_born_charges_e": {"Bi": 3.65, "Ga": 2.9, "O": -2.4, "Pb": 2.8}}, "run_times": ["r²SCAN+rVV10 relaxation, perturbation theory with a field and Allen–Feldman sums in our DFT code (99 atoms): 897 s on 16 vCPUs (AMD EPYC)."]}